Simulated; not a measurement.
{"formula": "FrVOCl4", "space_group": "C2", "property": "refractive index and optical absorption", "method": {"name": "r²SCAN+U+rVV10 by independent particles, moved to HSE06's gap, without excitons, local fields, phonons or spin–orbit coupling", "program": "dft", "known_error": "In our tests on 54 crystals with direct gaps over 1.2 eV, it missed the refractive index measured below the gap by 3% on average, while Abbe numbers were about a quarter too high, and absorption near the edge was often only half the measured."}, "notes": ["The onsets share the error of HSE06's gap. In our tests on 25 oxides of early transition metals to which it gave 2 to 4 eV, HSE06 missed the measured gap, mostly an edge of absorption, by 0.4 eV on average, and was usually too wide.", "Coordinates of k are in the reciprocal axes of the conventional cell.", "The remaining notes are on the crystal's structure and ground state.", "Nearly all the compounds of Fr from which the hull is built are copies of like elements' compounds, so a missing competing phase is likelier than usual.", "In our tests on five chlorides and bromides, the gap in r²SCAN with a U was up to 1.5 eV too narrow."], "structure": {"cell": {"a": 11.011, "b": 5.281, "c": 6.979, "beta": 109.84}, "sites": [["Fr", "2a", 0, 0, 0], ["V", "2b", 0, 0.409, 0.5], ["O", "2b", 0, 0.1124, 0.5], ["Cl", "4c", 0.149, 0.5117, 0.3585], ["Cl", "4c", 0.1522, 0.5052, 0.8077]], "relaxed_in": "r²SCAN+U+rVV10 (U = 1 eV on V)", "starting_structure": "a guess, made by putting other elements into another crystal's structure, with its cell estimated from like compounds, by learned potentials and a fit to DFT's volumes"}, "values": {"refractive_index_at_long_wavelengths": 1.91, "electronic_permittivity": 3.66, "refractive_index_at_589_nm": 2.02, "refractive_index_at_589_nm_by_polarisation": {"along b": 1.86, "at 43° from c": 2.06, "at 23° from a": 2.14}, "birefringence_at_long_wavelengths": 0.169, "birefringence_at_589_nm": 0.285, "abbe_number": null, "onset_of_direct_absorption_at_1_per_μm_eV": 2.66, "onset_above_band_gap_eV": 0.13, "onset_of_direct_absorption_at_10_per_μm_eV": 3.11, "direct_absorption_at_589_nm_per_μm": 0, "efficiency_of_an_ideal_solar_cell_0.5_μm_thick_by_direct_absorption_percent": 8.7}, "ground_state": {"method": "r²SCAN+U+rVV10", "program": "dft", "energy_above_hull_meV_per_atom": 3, "magnetic_order": "none"}, "notes_on_the_results": {"notes": ["Every transition is moved up by 0.97 eV, which makes the least direct gap 2.54 eV, as in HSE06. That is also its band gap, to within 0.02 eV.", "The transition across r²SCAN+U+rVV10's least direct gap, at the zone-boundary point k = (1, 0, 0), is forbidden or nearly so: its Kane energy 2|p|²/m is under 0.01 eV. No transition at that point up to 3.0 eV higher has a mean Kane energy of 1 eV.", "Some polarisation reaches 1 per μm at 2.56 eV, and at 3.33 eV all of them do, a spread of 0.76 eV. The first polarisation lies at 8° from a and the last along b, 90° apart.", "Up to 10 eV, the mean ε₂, smoothed by 0.1 eV, has 5 peaks, of which the lowest in energy and the most prominent are 4.0 at 3.2 eV, 3.1 at 5.0 eV, 4.8 at 6.8 eV and 3.4 at 7.5 eV.", "The mean index rises by 0.1519 from 656 to 486 nm, for an Abbe number of 6.7, which doesn't count, since the crystal absorbs at or near those wavelengths.", "Sunlight (AM1.5G) offers 5.8 mA/cm² above the band gap of 2.53 eV, of which a film 500 nm thick on a mirror, with no reflection at its front, absorbs 4.2. With only the radiative loss of a perfect absorber with that gap, a film's efficiency would be 8.7%."]}, "run_times": {"this_property": ["HSE06 single point with band energies (7 atoms, 60 k-points, bands at 5 k-points): 25 s on 16 vCPUs (Intel Xeon).", "r²SCAN+U+rVV10 single point with independent-particle optics, 2 runs (7 atoms, 245 k-points): 1.8 min (1 k-point for the optics, 19 empty bands) and 14 min (40 empty bands, k·p interpolation between the k-points) on 4 vCPUs (Intel Xeon).", "Together these used 70 vCPU-minutes."]}}